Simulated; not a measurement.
{"formula": "Ce2N2Se", "space_group": "P-3m1", "property": "surface energy and band edges", "of": {"face": "(1 0 -1 0)", "termination": "half a plane of Se, with CeN at 1.13 Å beneath it as cut"}, "method": {"name": "r²SCAN on a slab, with HSE06 for the band edges that are marked so", "program": "dft", "known_error": "In our tests on ten faces, ionisation energies were on average 0.4 eV off in HSE06 and 0.8 in r²SCAN, and up to 1.1 and 1.7 too low (MgO), and seven faces' affinities 0.3 and 0.4 eV off on average, and up to 0.9 and 1.2; the surface energy is untested."}, "notes": ["The cut leaves half of one plane on each side, and a face that ends in a whole plane can have very different values.", "The cut breaks 10.9 Ce–Se (3.08 Å) and 7.3 Ce–N (2.33 Å) bonds per nm², for the two new faces together.", "The slab is bare and stoichiometric. A learned potential (PET-OMat) chose its cut and starting positions, from which r²SCAN relaxed it, with its middle held. A reconstruction may have been missed.", "The remaining notes are on the crystal's structure and ground state.", "The gap in r²SCAN is typically 20 to 30% too narrow, by our tests."], "structure": {"cell": {"a": 3.929, "c": 6.984}, "sites": [["Ce", "2d", "1/3", "2/3", 0.2972], ["N", "2d", "1/3", "2/3", 0.6239], ["Se", "1a", 0, 0, 0]], "relaxed_in": "r²SCAN", "starting_structure": "a calculated one from the Materials Project", "slab": {"atoms": 70, "thickness_A": 23.8, "surface_cell": {"a": 6.98, "b": 7.86, "gamma": 90.0}}}, "values": {"surface_energy_J_per_m2": 1.07, "ionisation_energy_eV": 5.35, "electron_affinity_eV": 4.25, "ionisation_energy_hse06_eV": 5.71, "electron_affinity_hse06_eV": 3.8, "gap_at_face_eV": 1.1, "tensile_surface_stress_averaged_over_directions_N_per_m": -0.1, "outer_atoms_move_out_from_slab_middle_A": {"Se": 0.06}}, "ground_state": {"method": "r²SCAN", "program": "dft", "energy_above_hull_meV_per_atom": 0, "magnetic_order": "none"}, "run_times": {"this_property": ["The learned potential PET-OMat, first guess at the structure, which DFT may not use (5 atoms): 9 s on 4 vCPUs (AMD EPYC).", "The learned potential PET-OMat, screening and relaxations of candidate slabs, 3 runs (at most 128 atoms): from 23 s (1 face) to 1.8 min (13 faces) on 16 vCPUs, summing to 3.1 min.", "r²SCAN relaxation in a fixed cell, 6 runs (cell with vacuum): from 15 s (20 atoms, 15 k-points, 6 steps) to 62 s (70 atoms, 9 k-points, 5 steps) on 16 vCPUs (AMD EPYC), summing to 2.9 min.", "r²SCAN single point, 6 runs: from 10 s (5 atoms, 144 k-points) to 52 s (25 atoms, 18 k-points, cell with vacuum) on 4 vCPUs (Intel Xeon), summing to 2.8 min.", "r²SCAN single point, 6 runs (cell with vacuum): from 14 s (50 atoms, 4 k-points) to 52 s (70 atoms, 9 k-points) on 16 vCPUs (AMD EPYC), summing to 2.4 min.", "r²SCAN single point with band energies, 3 runs (cell with vacuum): from 29 s (30 atoms, 40 k-points, bands at 26 k-points) to 70 s (70 atoms, 9 k-points, bands at 20 k-points) on 16 vCPUs (AMD EPYC), summing to 2.4 min.", "r²SCAN single point with band energies, 2 runs (5 atoms, bands at 1 k-point): 4 s (81 k-points) and 6 s (196 k-points) on 4 vCPUs (Intel Xeon).", "HSE06 single point with band energies (5 atoms, 196 k-points, bands at 3 k-points): 33 s on 16 vCPUs (AMD EPYC).", "HSE06 single point, 3 runs (cell with vacuum): from 3.2 min (20 atoms, 15 k-points) to 84 min (50 atoms, 4 k-points) on 16 vCPUs, summing to 1.7 h.", "Together these used 30 vCPU-hours.", "These runs were for 3 cuts of its faces together."]}}